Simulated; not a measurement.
{"formula": "CaSc2Te4", "space_group": "Cmcm", "property": "band gap", "method": {"name": "HSE06, without phonons or spin–orbit coupling, but for the values that name the coupling", "program": "dft", "known_error": "In our tests on 27 semiconductors to which it gave under 1 eV, HSE06 missed the measured gap by 0.2 eV on average."}, "notes": ["The change that spin–orbit coupling makes to the gap is from HSE06 made self-consistent with it.", "In our tests on 16 gaps under 4 eV, HSE06 with the coupling was 0.2 eV narrower than measured on average, and it can be 1 eV narrower in an ionic crystal.", "Coordinates of k are in the reciprocal axes of the conventional cell."], "caution": "The crystal's structure or ground state is in some doubt; see the notes after the results.", "structure": {"cell": {"a": 4.175, "b": 13.711, "c": 14.478}, "sites": [["Ca", "4c", 0, 0.1149, 0.25], ["Sc", "8f", 0, 0.3661, 0.0684], ["Te", "4a", 0, 0, 0], ["Te", "4c", 0, 0.4472, 0.25], ["Te", "8f", 0, 0.2727, 0.6149]], "relaxed_in": "r²SCAN+rVV10", "starting_structure": "a calculated one from the Alexandria database"}, "values": {"band_gap_eV": 0.62, "gap_type": "indirect", "valence_top_at": "Γ", "conduction_bottom_at": "zone-boundary point k = (0, 1, 0)", "least_direct_gap_eV": 1.17, "least_direct_gap_at": "Γ", "band_gap_with_spin_orbit_eV": 0.4, "least_direct_gap_with_spin_orbit_eV": 0.94}, "ground_state": {"method": "r²SCAN+rVV10", "program": "dft", "energy_above_hull_meV_per_atom": 41, "band_gap_eV": 0.25, "band_gap_with_spin_orbit_eV": 0.06, "magnetic_order": "none"}, "notes_on_the_results": {"notes": ["The remaining notes are on the crystal's structure and ground state.", "Another structure of this formula, one built by analogy in space group Pnma, lies 16 meV per atom below the crystal."]}, "run_times": {"this_property": ["HSE06 single point with band energies (14 atoms, 40 k-points, bands at 2 k-points): 31 s on 32 vCPUs (Intel Xeon).", "HSE06 single point (14 atoms, 12 k-points): 8 s on 16 vCPUs (AMD EPYC).", "HSE06+SOC single point (14 atoms, 12 k-points): 61 s on 16 vCPUs (AMD EPYC).", "Together these used 35 vCPU-minutes."]}}